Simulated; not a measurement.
{"formula": "Y2Bi4S9", "space_group": "P-3c1", "property": "refractive index and optical absorption", "method": {"name": "r²SCAN+rVV10 by independent particles, moved to HSE06's gap, without excitons, local fields, phonons or spin–orbit coupling", "program": "dft", "known_error": "In our test on PbTe, whose gap spin–orbit coupling nearly closes, this method falsely made it a solar cell of 28% efficiency."}, "notes": ["If p, d or f levels of Bi form a band edge, spin–orbit coupling mixes them, which can brighten a weak or forbidden transition, though not one that parity forbids, and can shrink the spread between polarisations.", "The onsets share the error of HSE06's gap. In our tests on 56 compounds of Tl, Pb or Bi, HSE06 without spin–orbit coupling missed the measured gap by 0.5 eV on average, and was usually too wide.", "The remaining notes are on the crystal's structure and ground state.", "Without spin–orbit coupling, the gap in r²SCAN+rVV10 of a compound of Pb, Bi or Po can be far wider than the real one, as it is in PbTe and Bi₂Te₃.", "With spin–orbit coupling a gap in r²SCAN+rVV10 is usually too narrow, so it needn't be nearer the real one than the gap without."], "caution": "Some of these results are doubtful; see the notes after them.", "structure": {"cell": {"a": 7.016, "c": 18.613}, "sites": [["Y", "4c", 0, 0, 0.1494], ["Bi", "4d", "1/3", "2/3", 0.0175], ["Bi", "4d", "1/3", "2/3", 0.3143], ["S", "6f", 0.2919, 0, 0.25], ["S", "12g", 0.035, 0.3605, 0.9161]], "relaxed_in": "r²SCAN+rVV10", "starting_structure": "a calculated one from the Alexandria database"}, "values": {"refractive_index_at_long_wavelengths": 3.01, "electronic_permittivity": 9.08, "refractive_index_at_589_nm": 3.44, "birefringence_at_long_wavelengths": 0.042, "birefringence_at_589_nm": 0.004, "abbe_number": null, "onset_of_direct_absorption_at_1_per_μm_eV": 2.53, "onset_above_band_gap_eV": 0.37, "onset_of_direct_absorption_at_10_per_μm_eV": 2.86, "direct_absorption_at_589_nm_per_μm": 0, "efficiency_of_an_ideal_solar_cell_0.5_μm_thick_by_direct_absorption_percent": 10.7}, "ground_state": {"method": "r²SCAN+rVV10", "program": "dft", "energy_above_hull_meV_per_atom": 52, "magnetic_order": "none"}, "notes_on_the_results": {"notes": ["Spin–orbit coupling takes much of HSE06's gap, so this spectrum, which lacks it, may be far from the real one.", "Every transition is moved up by 0.33 eV, which makes the least direct gap 2.16 eV, as in HSE06. That is also its band gap.", "The transition across r²SCAN+rVV10's least direct gap, at Γ, is forbidden or nearly so: its Kane energy 2|p|²/m is under 0.01 eV. The first transition at that point whose mean Kane energy is 1 eV or more lies 0.26 eV higher.", "Direct absorption that is under 1 per μm, but can still matter in a thick piece, begins at the least direct gap of 2.16 eV.", "Some polarisation reaches 1 per μm at 2.44 eV, and at 2.63 eV all of them do, a spread of 0.20 eV. By axis, it is first reached at 2.63 eV across c and 2.44 eV along c.", "Up to 9 eV, the mean ε₂, smoothed by 0.1 eV, has a peak of 20 at 4.0 eV.", "The mean index rises by 0.5157 from 656 to 486 nm, for an Abbe number of 4.7, which doesn't count, since the crystal absorbs at or near those wavelengths.", "Sunlight (AM1.5G) offers 11.3 mA/cm² above the band gap of 2.16 eV, of which a film 500 nm thick on a mirror, with no reflection at its front, absorbs 6.3. With only the radiative loss of a perfect absorber with that gap, a film's efficiency would be 10.7%.", "Spin–orbit coupling, which is left out, narrows the least direct gap by 1.01 eV, and may move the onsets by as much. The absorption at 589 nm could then be much stronger. A solar cell's efficiency could be far from this one.", "The remaining notes are on the crystal's structure and ground state.", "The ground state's band edges weren't searched for again with spin–orbit coupling, so its gap with that may be too wide."]}, "run_times": {"this_property": ["HSE06 single point with band energies (30 atoms, 36 k-points, bands at 3 k-points): 66 s on 32 vCPUs (AMD EPYC).", "r²SCAN+rVV10 single point with independent-particle optics (30 atoms, 36 k-points, 298 bands, k·p interpolation between the k-points): 60 s on 16 vCPUs (AMD EPYC).", "r²SCAN+rVV10 single point with independent-particle optics (30 atoms, 36 k-points, 1 k-point for the optics, 73 empty bands): 27 s on 16 vCPUs (AMD EPYC).", "Together these used 58 vCPU-minutes."]}}